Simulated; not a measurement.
{"formula": "KTi2H2F11", "space_group": "P-1", "property": "spin–orbit splittings at the band edges", "method": {"name": "r²SCAN with spin–orbit coupling", "program": "dft", "known_error": "In our tests on 11 semiconductors with no atom heavier than tellurium, r²SCAN's split-off energies were typically 5% under the measured ones (in Carrier and Wei, arXiv:cond-mat/0403409), while its gaps are usually too narrow, and its spin splittings have had only one test against measurement (Sakano et al., arXiv:1205.3005)."}, "notes": ["The bands, and so the gap, were made self-consistent with spin–orbit coupling, with no atom moved.", "The crystal has an inversion, which with time reversal keeps every level twofold, so no band's spins are split.", "Coordinates of k are in the reciprocal axes of the conventional cell.", "The remaining notes are on the crystal's structure and ground state.", "The gap of a halide in r²SCAN is typically 25 to 35% too narrow, by our tests."], "structure": {"cell": {"a": 10.143, "b": 10.292, "c": 10.597, "alpha": 79.69, "beta": 65.08, "gamma": 61.03}, "sites": [["K", "2i", 0.1777, 0.086, 0.453], ["K", "2i", 0.2615, 0.1598, 0.793], ["Ti", "2i", 0.1945, 0.5932, 0.8903], ["Ti", "2i", 0.1979, 0.8519, 0.1215], ["Ti", "2i", 0.3485, 0.2508, 0.1156], ["Ti", "2i", 0.3581, 0.5034, 0.3431], ["H", "2i", 0.138, 0.3984, 0.5597], ["H", "2i", 0.126, 0.8171, 0.6441], ["H", "2i", 0.4302, 0.8507, 0.6018], ["H", "2i", 0.4416, 0.7366, 0.3833], ["F", "2i", -0.0095, 0.8955, 0.2321], ["F", "2i", 0.017, 0.3461, 0.0076], ["F", "2i", 0.1018, 0.8627, 0.5649], ["F", "2i", 0.1415, 0.306, 0.5963], ["F", "2i", 0.1489, 0.2844, 0.2394], ["F", "2i", 0.1584, 0.5351, 0.4763], ["F", "2i", 0.1638, 0.9837, 0.991], ["F", "2i", 0.1705, 0.7471, 0.7723], ["F", "2i", 0.1999, 0.7065, 0.0192], ["F", "2i", 0.2223, 0.9563, 0.2193], ["F", "2i", 0.2266, 0.4657, 0.7745], ["F", "2i", 0.2556, 0.4298, 0.0142], ["F", "2i", 0.2623, 0.6793, 0.2487], ["F", "2i", 0.3345, 0.4027, 0.2228], ["F", "2i", 0.3663, 0.1397, 0.9939], ["F", "2i", 0.3622, 0.9548, 0.6086], ["F", "2i", 0.3965, 0.6056, 0.4343], ["F", "2i", 0.4344, 0.5312, 0.8083], ["F", "2i", 0.4371, 0.7554, 0.0093], ["F", "2i", 0.4486, 0.109, 0.2164], ["F", "2i", 0.4604, 0.3233, 0.4109], ["F", "2i", 0.4599, 0.821, 0.3512]], "relaxed_in": "r²SCAN", "starting_structure": "a calculated one from the Materials Project"}, "values": {"r²SCAN_gap_without_the_coupling_eV": 5.18, "r²SCAN_gap_with_the_coupling_eV": 5.18, "valence_top_at": "near k = (0.42, 0.58, 0.17)", "conduction_bottom_at": "zone-boundary point k = (0.5, 0.5, 0)", "valence_spin_splitting_meV": 0, "valence_spin_splitting_coefficient_α_eV_Å": 0, "conduction_spin_splitting_meV": 0, "conduction_spin_splitting_coefficient_α_eV_Å": 0}, "ground_state": {"method": "r²SCAN", "program": "dft", "energy_above_hull_meV_per_atom": 0, "magnetic_order": "none"}, "notes_on_the_results": {"notes": ["Without the coupling, neither edge is a threefold level that lies clear of the other bands, so no split-off energy is given."]}, "run_times": {"this_property": ["r²SCAN+SOC single point with band energies (64 atoms, 18 k-points, with a search for the band edges over many further k-points): 95 s on 16 vCPUs (AMD EPYC)."]}}